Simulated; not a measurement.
{"formula": "BaSr4Co2N4", "space_group": "P4/ncc", "property": "refractive index and optical absorption", "method": {"name": "r²SCAN by independent particles, moved to HSE06's gap, without excitons, local fields, phonons or spin–orbit coupling", "program": "dft", "known_error": "We have no test on magnets, and in our tests on 54 other crystals with direct gaps over 1.2 eV, it missed the refractive index measured below the gap by 3% on average."}, "notes": ["HSE06 can open a false gap in a magnetic chalcogenide, pnictide or intermetallic compound of V, Cr, Fe, Co or Ni that is really a metal, or make a real gap far too wide: in one of our tests three times the measured one.", "The onsets share the error of HSE06's gap. In our tests on 44 magnetic insulators of 3d metals, HSE06 missed the measured gap, mostly an edge of absorption, by 0.7 eV on average, and was usually too wide.", "Coordinates of k are in the reciprocal axes of the conventional cell.", "The remaining notes are on the crystal's structure and ground state.", "r²SCAN can choose the wrong magnetic order, or give one to a crystal that really has none."], "caution": "Some of these results are doubtful; see the notes after them.", "structure": {"origin_choice": 2, "cell": {"a": 8.799, "c": 12.404}, "sites": [["Ba", "4c", 0.25, 0.25, 0.1573], ["Sr", "16g", 0.0802, 0.6314, 0.0984], ["Co", "8f", 0.0919, 0.9081, 0.25], ["N", "16g", 0.0576, 0.6354, 0.8887]], "relaxed_in": "r²SCAN", "starting_structure": "a guess, made by putting other elements into another crystal's structure, and relaxing or resizing it with learned potentials"}, "values": {"refractive_index_at_long_wavelengths": 2.58, "electronic_permittivity": 6.64, "refractive_index_at_589_nm": 2.53, "refractive_index_at_589_nm_by_polarisation": {"across c": 2.45, "along c": 2.7}, "birefringence_at_long_wavelengths": 0.046, "birefringence_at_589_nm": 0.256, "abbe_number": null, "onset_of_direct_absorption_at_1_per_μm_eV": 1.39, "onset_above_band_gap_eV": 0.21, "onset_of_direct_absorption_at_10_per_μm_eV": 1.69, "direct_absorption_at_589_nm_per_μm": 9.9, "efficiency_of_an_ideal_solar_cell_0.5_μm_thick_by_direct_absorption_percent": 26.7}, "ground_state": {"method": "r²SCAN", "program": "dft", "energy_above_hull_meV_per_atom": 0, "magnetic_order": "antiferromagnetic"}, "notes_on_the_results": {"notes": ["Every transition is moved up by 0.91 eV, which makes the least direct gap 1.38 eV, as in HSE06. The band gap in HSE06 is 1.18 eV, and without phonons nothing is absorbed between the two.", "The transition across r²SCAN's least direct gap, at a point near k = (0, 0, 0.22), is weak: its Kane energy 2|p|²/m is 0.04 eV, as a mean over polarisations (0.05 across c and 0.00 along c). That is summed over the 2 transitions within about 0.03 eV of the lowest. The first transition at that point whose mean Kane energy is 1 eV or more lies 2.56 eV higher.", "Some polarisation reaches 1 per μm at 1.38 eV, and at 1.52 eV all of them do, a spread of 0.14 eV. By axis, it is first reached at 1.38 eV across c and 1.52 eV along c.", "Up to 8 eV, the mean ε₂, smoothed by 0.1 eV, has peaks of 3.8 at 1.8 eV, 5.0 at 3.1 eV and 6.7 at 4.2 eV.", "Light of 589 nm lies above the direct gap, so the index there is the real part of a complex one, which we haven't tested and which can change fast with the wavelength. The mean index rises by 0.1118 from 656 to 486 nm, for an Abbe number of 13.8, which doesn't count, since the crystal absorbs at or near those wavelengths.", "Sunlight (AM1.5G) offers 40.8 mA/cm² above the band gap of 1.18 eV, of which a film 500 nm thick on a mirror, with no reflection at its front, absorbs 32.8 by direct transitions. With only the radiative loss of a perfect absorber with that gap, a film's efficiency would be 26.7%. That is as uncertain as the absorption near the edge.", "The shift exceeds the gap that it corrects, so the strength of the absorption near the edge is uncertain. Where that absorption is strong, the index is uncertain too, even at long wavelengths. In a magnet one shift for all transitions is crude, and those within an ion's own shell, which colour many such crystals, are missing.", "The remaining notes are on the crystal's structure and ground state.", "Without a U, the gap in r²SCAN of a compound with moments on an open d shell can be several times too narrow."]}, "run_times": {"this_property": ["HSE06 single point with band energies (44 atoms, 8 k-points, bands at 5 k-points, spin-polarised): 4.8 min on 32 vCPUs (Intel Xeon).", "r²SCAN single point with independent-particle optics (44 atoms, 36 k-points, 18-point k-mesh for the optics, 528 bands, k·p interpolation between the k-points, spin-polarised): 2.4 min on 16 vCPUs (AMD EPYC).", "r²SCAN single point with independent-particle optics (44 atoms, 36 k-points, 1 k-point for the optics, 193 empty bands, spin-polarised): 7.7 min on 16 vCPUs (Intel Xeon).", "Together these used 5.3 vCPU-hours."]}}